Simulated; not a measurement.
{"formula": "Sr2Sc2Bi2As", "space_group": "I4/mmm", "property": "plasma frequency and Fermi velocity", "method": {"name": "r²SCAN+rVV10", "program": "The DFT code and BoltzTraP2 26.3.1", "known_error": "In our tests on 28 metals, its plasma frequencies missed the measured ones by 13% in the median and were mostly too high, most of all in the magnets Fe and FeSn, at 1.7 and 2.6 times the measured."}, "notes": ["BoltzTraP2 interpolated the bands from 244 irreducible k-points. The sums over the Fermi surface are at 300 K, without spin–orbit coupling. The plasma frequency is Drude's, unscreened. All electrons are taken to have one mean free path λ, which isn't calculated. Correlations that make electrons heavier are left out."], "values": {"plasma_frequency_eV": 2.1, "rms_fermi_velocity_1e5_m_per_s": 2.61, "resistivity_times_mean_free_path_1e-16_ohm_m2": 33.6, "lowest_plasma_frequency_eV": 0.96, "highest_plasma_frequency_eV": 2.49, "resistivity_times_mean_free_path_along_best_axis_1e-16_ohm_m2": 24.5, "resistivity_times_mean_free_path_along_worst_axis_1e-16_ohm_m2": 129}, "structure": {"cell": {"a": 5.04, "c": 17.101}, "sites": [["Sr", "4e", 0, 0, 0.1746], ["Sc", "4c", 0, 0.5, 0], ["Bi", "4e", 0, 0, 0.3752], ["As", "2a", 0, 0, 0]], "relaxed_in": "r²SCAN+rVV10", "starting_structure": "a calculated one from the Alexandria database"}, "ground_state": {"method": "r²SCAN+rVV10", "program": "dft", "energy_above_hull_meV_per_atom": 82, "magnetic_order": "none"}, "notes_on_the_results": {"notes": ["The plasma frequency is 2.49 eV in the ab plane and 0.96 along c, with a root mean square of 2.10. On their own k-mesh, these sums have 0.78 states per eV and atom at the Fermi level.", "The resistivity times λ is 24.5 × 10⁻¹⁶ Ω m² in the ab plane and 129 along c, with a harmonic mean of 33.6."]}, "run_times": {"this_property": ["r²SCAN+rVV10 single point with band energies (7 atoms, 243 k-points, bands at 46 k-points): 12 s on 4 vCPUs (AMD EPYC).", "r²SCAN+rVV10 single point with band energies, 4 runs (7 atoms, 243 k-points): from 7 s (bands at 100 k-points) to 13 s (bands at 244 k-points) on 16 vCPUs (AMD EPYC), summing to 44 s.", "BoltzTraP2, band interpolation and Boltzmann transport, 3 runs (7 atoms, 7 bands): from 3 s (46 irreducible k-points) to 3 s (244 irreducible k-points) on 4 vCPUs (Intel Xeon), summing to 9 s.", "Together these used 13 vCPU-minutes."]}}